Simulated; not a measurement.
{"formula": "Pt5RhTe12", "space_group": "C2/m", "property": "barrier to an atom's migration", "of": {"atom": "Te", "mechanism": "vacancy", "path": "the easiest that leads in all three directions"}, "method": {"name": "r²SCAN+rVV10 in a supercell, on paths from nudged elastic bands in the learned potential PET-MAD", "program": "The DFT code, with UPET 0.3.1 and ASE 3.30 for the paths", "known_error": ""}, "notes": ["The barrier is the least energy, above the lowest form of one isolated vacancy, at which the hops that were found join into one network in three directions. The energy to make the vacancy, its binding to other defects, and zero-point motion are left out.", "The supercell has 54 atoms and repeats every 12.0 Å, with the crystal's lattice held. The vacancy is neutral, since the crystal is a metal.", "The potential's own figures and the size corrections come from structures that the learned potential PET-MAD relaxed and DFT didn't. The potential was trained on r²SCAN.", "Each energy has its own size correction, for the strain between the defect and its periodic copies, which the potential finds in a cell of 324 atoms.", "An element's sites are numbered in the order in which the structure lists them.", "The search follows a limited number of forms and hops, and can miss a lower path.", "Fixed settings of the search for hops, unless a run says otherwise: BFGS relaxes the defect's forms to 0.015 eV/Å or for 150 steps, whichever comes first. Each hop is first relaxed halfway along, in up to 5 of the roomiest ways past the atoms in between. Only hops that may bear on a barrier, and a few more, get a band, by one of those ways. Another way gets one only if its middle lies below that band's top, so a lower way can be missed. A band starts with 5 to 9 images between its ends, and has springs of 1 eV/Å² and the improved tangent. FIRE moves it to 0.3 eV/Å or for 25 steps, and then, with its top image climbing and looser limits for the others, to 0.04 eV/Å or for 80 steps. A band that passes a resting place is split there. A top image that hasn't settled is then moved on its own, by BFGS. A hop is given up if its ends relax to other places, if over 0.12 eV/Å is left on its top image, or if an atom jumps over 2.2 Å between images. In a larger cell BFGS relaxes each form and saddle to 0.01 eV/Å or for 110 steps, with a saddle kept from moving along its unstable mode, or along its band if none is found. It counts as lost there if its fastest atom's distance to one of its 4 nearest neighbours changes by over 0.3 Å. Any band still running 120 minutes into the search is stopped, and so is any relaxation at 180 minutes.", "Fixed settings of the denser bands in PET-MAD: up to 12 hops that still have no saddle, and may decide the easiest path or the barrier that was asked for, get such bands from two starts, and keep the lower. Those have 7 to 35 images between their ends, whatever number the run has set, and springs of 5 eV/Å². FIRE moves them whole for up to 250 steps, and only then do their top images climb, by BFGS. They are given up 220 minutes into the search, and in this potential the search's other two limits on time are 180 minutes longer than usual.", "Fixed settings of DFT's correction of a hop: it takes up to 10 quasi-Newton steps, which start from the potential's force constants and move no atom over 0.2 Å. They end once the next is predicted to change the energy by under 0.02 eV, or 0.06 after the last that is allowed, and that change is added. A saddle whose first forces reach 0.15 eV/Å (rms) is also tested by a step off it, if any step is left.", "The values leave out spin–orbit coupling."], "caution": "Some of these results are doubtful; see the notes after them.", "structure": {"cell": {"a": 6.921, "b": 11.991, "c": 11.566, "beta": 101.53}, "sites": [["Pt", "2a", 0, 0, 0], ["Pt", "4g", 0, 0.3332, 0], ["Pt", "4h", 0, 0.1666, 0.5], ["Rh", "2d", 0, 0.5, 0.5], ["Te", "4i", 0.21, 0, 0.62], ["Te", "4i", 0.3739, 0, 0.1212], ["Te", "8j", 0.1259, 0.1667, 0.8782], ["Te", "8j", 0.205, 0.335, 0.62]], "relaxed_in": "r²SCAN+rVV10", "starting_structure": "a calculated one from the Alexandria database"}, "values": {"barrier_in_all_three_directions_eV": 2.71, "hops_calculated_in_DFT": [{"between": "Te4 and Te4", "length_Å": 3.55, "direction": "in the ac plane", "saddle_above_the_lowest_form_eV": 2.56}, {"between": "Te4 and Te1", "length_Å": 3.55, "saddle_above_the_lowest_form_eV": 2.58}, {"between": "Te2 and Te2", "length_Å": 3.59, "direction": "along [1 0 −1]", "saddle_above_the_lowest_form_eV": 2.71}, {"between": "Te4 and Te4", "length_Å": 3.6, "saddle_above_the_lowest_form_eV": 2.71}, {"between": "Te1 and Te1", "length_Å": 3.6, "direction": "in the ac plane", "saddle_above_the_lowest_form_eV": 2.71}, {"between": "Te2 and Te3", "length_Å": 3.59, "saddle_above_the_lowest_form_eV": 2.74}, {"between": "Te3 and Te3", "length_Å": 3.6, "direction": "along [1 0 −1]", "saddle_above_the_lowest_form_eV": 2.74}, {"between": "Te3 and Te3", "length_Å": 3.6, "saddle_above_the_lowest_form_eV": 2.76}], "energy_above_the_lowest_form_eV": {"Te2": 0.0, "Te3": 0.02}, "neighbours_of_the_moving_atom": {"at_the_limiting_saddle": "2 Pt at 2.51 Å, 1 more Pt at 3.05 Å and 2 Te at 3.13 Å", "nearest_other_atom_there": "Te at 3.74 Å", "nearest_Pt_there_had_they_not_moved": "2.12 Å", "nearest_Pt_when_it_is_on_its_lattice_site": "3 at 2.69 Å"}, "size_correction_in_the_barrier_eV": -0.02, "by_the_learned_potential_alone": {"barrier_in_all_three_directions_eV": 2.36, "energies_along_the_limiting_hop_without_size_correction_eV": [0.0, 0.25, 1.06, 2.11, 2.37, 2.12, 1.36, 0.38, 0.01], "limiting_hop_bows_by_Å": 0.6}}, "ground_state": {"method": "r²SCAN+rVV10", "program": "dft", "energy_above_hull_meV_per_atom": 14, "magnetic_order": "none"}, "notes_on_the_results": {"notes": ["As the potential relaxes it, without DFT, the vacancy is lowest at Te2. It is 0.01 eV higher at Te3, 0.17 eV higher at Te4 and 0.17 eV higher at Te1.", "The path also needs 3 other kinds of hop, with lower saddles, which this calculation left to the potential.", "On the potential's vacancy and saddle, r²SCAN+rVV10 found forces of 0.09 eV/Å (rms). Relaxing them in r²SCAN+rVV10 moved atoms by up to 0.07 Å. That took 1 step for the vacancy and 1 step for the saddle.", "Of 31 candidate hops, the potential has a finished band for each. With no correction for the cell's size, it has the limiting hop's top at 2.37 eV. The lowest hops that this calculation left to the potential are one from Te2 to Te4, of 3.72 Å, with its top at 1.71 eV; one from Te2 to Te1, of 3.72 Å in the ac plane, at 1.74 eV; one from Te4 to Te1, of 3.96 Å in the ab plane, at 1.77 eV.", "The easiest path, which crosses the crystal along a, takes 1.82 eV, by a calculation that rests partly on structures which only the potential relaxed.", "To the potential this lattice is squeezed, with a mean pressure of 1.5 GPa, which can shift its own values.", "In the supercell the potential has 1.77 eV for the saddle that limits its own easiest path, and on the same structures, with no atom moved, a second potential, PET-OMat, has 1.64 eV."]}, "run_times": {"this_property": ["The learned potential PET-MAD, relaxations and nudged elastic bands for a vacancy's hops, then single points of the smaller cell in PET-OMat (53 atoms, at least 31 paths, minima and saddles relaxed again with 323 atoms): 17 min on 16 vCPUs (AMD EPYC).", "The learned potential PET-MAD, finite-difference Hessian to precondition DFT's steps, 10 runs (53 atoms): 30 to 38 s each on 4 vCPUs, summing to 5.7 min.", "r²SCAN+rVV10 single point, 20 runs (53 atoms, 45 k-points): 47 s to 7.3 min each on 16 vCPUs, summing to 59 min.", "Together these used 21 vCPU-hours."]}}